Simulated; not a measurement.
{"formula": "FrSc(SeO4)2", "space_group": "P-3", "property": "point defect", "of": {"defect": "Tb on Sc's site"}, "method": {"name": "r²SCAN supercell at one k-point, searched from several starting structures in PBEsol, corrected for its size, and set against HSE06's band edges, with the 4f electrons of Tb held in the core, as many as Tb³⁺ has", "program": "VASP 6.6.1, with our DFT code for the band edges and the permittivity, and pydefect 0.10.1 for the correction", "known_error": "This sort of defect wasn't checked systematically, but donors' levels deeper than 0.1 eV were 0.4 eV from measured ones on average, and anion vacancies' 0.6 eV; any level at which the 4f shell of Tb gains or loses an electron is missing, and so is any charge that needs one; formation energies were 0.5 eV off for Schottky and Frenkel pairs, nearly all in halides, and a like calculation of neutral oxygen vacancies was 0.8 eV off."}, "notes": ["Charges from +2 to −4 were calculated, in a supercell of 48 atoms whose images lie 10.5 Å apart. There, at one mean-value k-point, away from Γ, VASP relaxed 21 defect structures with PBEsol, and then, with r²SCAN, the best at each charge that the defect held. A relaxation stops, often at its first step in the second functional, once it is predicted to gain under 4 meV more in the first or 8 meV in the second, and that gain is counted. One that runs out of steps may have up to 50 meV left. The size correction (after Kumagai and Oba) uses a static permittivity of 7.2 to 7.3 by axis.", "The band edges are HSE06's, by our DFT code, 6.2 eV apart. Aligned by the mean electrostatic potential, HSE06's valence-band top lies 0.83 eV below r²SCAN's, and its conduction-band bottom 0.55 eV above r²SCAN's, whose gap is 4.83 eV with the supercell's settings. These values leave out spin–orbit coupling, which narrows the ground state's gap by 0.04 eV. Unless it is said below, a deep level stays put while those edges move, so its depth changes by that edge's shift.", "An electron that might trap itself beside it wasn't sought. Only the nearest neighbours are listed, so longer bonds may be left out.", "The remaining notes are on the crystal's structure and ground state.", "Nearly all the compounds of Fr from which the hull is built are copies of like elements' compounds, so a missing competing phase is likelier than usual.", "The gap in r²SCAN is typically 20 to 30% too narrow, by our tests."], "caution": "Some of these results are doubtful; see the notes after them.", "values": {"stable_charges": null, "transition_levels": null, "formation_energy_with_fermi_level_at_valence_band_top_eV": null, "formation_energy_with_fermi_level_in_mid_gap_eV": null}, "structure": {"cell": {"a": 5.263, "c": 9.144}, "sites": [["Fr", "1a", 0, 0, 0], ["Sc", "1b", 0, 0, 0.5], ["Se", "2d", "1/3", "2/3", 0.304], ["O", "2d", "1/3", "2/3", 0.1271], ["O", "6g", 0.0678, 0.3486, 0.3646]], "relaxed_in": "r²SCAN", "starting_structure": "a guess, made by putting other elements into another crystal's structure, with its cell estimated from like compounds, by learned potentials and a fit to DFT's volumes"}, "ground_state": {"method": "r²SCAN", "program": "our DFT code", "energy_above_hull_meV_per_atom": 0, "magnetic_order": "none"}, "notes_on_the_results": {"notes": ["The defect's levels aren't settled, since at a charge of +2, −3 and −4 the whole cell rearranged. Started from the same rearrangement, the perfect supercell gains nothing that matters in PBEsol, so the rearrangement is the defect's own, and reaches too far for this cell.", "The study goes on without counting those runs of the defect, so none of the numbers below is settled. That leaves no calculated state at a charge of +2, −3 and −4, though one there may be stable. It may lie far lower, so any formation energy below may be far too high, and any charge beyond those that were calculated is a guess. As the Fermi level rises through the gap, the defect's charge goes from +1 to 0, then −2. (+1/0) lies 1.20 eV above the valence-band top and 5.01 eV below the conduction-band bottom: its hole traps itself on a single O (one with 3 Fr and 1 Se neighbours). That comes from the closed shell's own orbital, counted from the band edge, which avoids the self-interaction that spreads such a carrier. This level moves with that edge, so HSE06's shift is no part of its depth. This study doesn't try the perfect crystal, which may trap a hole as deeply by itself. (0/−2) lies 4.24 eV above the valence-band top and 1.98 eV below the conduction-band bottom. It takes more than one electron at once (negative U), and there the charge −1 lies 0.44 eV higher.", "At a charge of 0, it has 6 O at 2.25 Å, where Sc had 6 O at 2.09 Å. At a charge of −2, it has 6 O at 2.25 Å, where Sc had 6 O at 2.09 Å. At a charge of +1 the defect has the trapped hole. 75% of its orbital is on one O, with 17% on another O nearby. The first O's bond to Se, of 1.63 Å, lengthens by 0.09 Å, and its 3 bonds to Fr, of 3.16 to 3.36 Å, change by between −0.02 and +0.37 Å. The O moves 0.32 Å relative to those neighbours.", "Formation energy, not settled: 0.20 eV with the Fermi level in mid-gap (−1.00 eV at the valence-band top and −3.75 eV at the conduction-band bottom), with chemical potentials, counted from the elements at 0 K, of −10.36 eV for Tb and −9.74 eV for Sc, in equilibrium with solid Fr₂SeO₄ (structure by analogy), solid Tb₂(SeO₃)₃ (structure by analogy) and solid FrSc(SeO₃)₂ (structure by analogy). By these energies the crystal can't form from O₂ at 1000 K and 1 bar (−1.10 eV for O), so the growth that needs the least of that gas is taken, whether or not it is the best. Where the energy is below zero, the defect would form until it had moved the Fermi level. The competing phases have Tb only as trivalent, so a real phase with another valence could raise the defect's least cost.", "At a charge of −2 the defect can capture a hole from the valence-band top, which frees 3.79 eV. Its luminescence isn't settled, since its levels aren't, so these numbers are only for information. The atoms then move, by 4.2 amu^½ Å in mass-weighted distance, and give 1.00 eV to phonons, so the emission peaks at 2.79 eV. By the forces that set off that motion, the phonons' mean energy is 62 meV, and so the Huang–Rhys factor is 16. That makes the band 0.59 eV wide at half its height in the cold, and 0.64 eV at 300 K. The two states' parabolas cross 1.9 eV up, which is the classical barrier to capture without light. Any error in HSE06's gap passes into these energies. This capture is at the level (−1/−2), 3.79 eV above the valence-band top and 2.42 eV below the conduction-band bottom. That isn't among the levels above, since the state at a charge of −1 misses being stable by 0.44 eV where it comes nearest. In that state, with one unpaired electron and 90% of the atoms' spin on three O and one Se, it has 6 O at 2.25 Å, where Sc had 6 O at 2.09 Å.", "At a charge of +2, −2, −3 and −4 at least one starting structure didn't settle, or rearranged the whole cell, and is left out. The 4f electrons of Tb are held in the core, so any band edge, level or trapping that they would bring is left out.", "These further numbers aren't settled. States at a charge of +2, −3 and −4 aren't counted, since the whole cell rearranged. If they are counted, then by r²SCAN's own states, at +2, 0, −1, −2, −3 and −4, without the trapped one, (+2/0) lies 0.17 eV above the valence-band top, (−2/−4) lies 1.31 eV below the conduction-band bottom and the uncounted state at a charge of −3 misses being stable by 0.64 eV."]}, "run_times": {"this_property": ["Our DFT code, r²SCAN single point (12 atoms, 48 k-points): 10 s on 4 vCPUs (Intel Xeon).", "Our DFT code, HSE06 single point (12 atoms, 32 k-points): 19 s on 16 vCPUs (AMD EPYC).", "Our DFT code, r²SCAN single point with band energies (12 atoms, 144 k-points, bands at 4 k-points): 18 s on 4 vCPUs (Intel Xeon).", "Our DFT code, r²SCAN DFPT Γ-point phonons, permittivity and Born charges with their ground state (12 atoms, 48 k-points, 4×4×4 k-mesh for the field's response in a reduced basis, 128-point k-mesh for the sum of the electric susceptibility): 4.0 min on 16 vCPUs (Intel Xeon).", "pydefect, finite-size charge corrections, 28 runs: 1 to 4 s each on 4 vCPUs, summing to 68 s.", "Its runs, timed or not, include those on the perfect crystal, and any on an element, but not those behind its hull of competing phases."]}}